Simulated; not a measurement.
{"formula": "CuSCN", "space_group": "P6_3mc", "property": "Seebeck coefficient against doping and temperature", "of": {"carriers": "holes"}, "method": {"name": "Boltzmann equation at a constant relaxation time, on HSE06's bands with spin–orbit coupling, as our own script fitted them to its levels and r²SCAN's", "program": "The DFT code and BoltzTraP2 26.3.1", "known_error": "In our only tests with gaps over 1 eV in r²SCAN, on three oxides and TiCoSb, whose gaps reach 2.2 eV, it fell short of all 14 measured coefficients, typically by a third. Our checks add no k-points between the lines that a note describes, so a value can occasionally be off by several times what they show, above all where many bands cross near an edge, as in a supercell."}, "notes": ["Each mass is that of one parabolic band with as many holes and the same conductivity or Seebeck coefficient.", "The values without an axis are for grains of all orientations side by side.", "While one sign of carrier conducts, the coefficient depends on how the relaxation time changes with energy, and not on its length. The second set of values has scattering in proportion to the density of states, which in doped crystals missed measurements by more, nearly always falling short, and sometimes had the wrong sign.", "The highest power factor is sought among the dopings of 10¹⁷ to 10²¹ per cm³ that give the coefficient the carriers' own sign, and leave the Fermi level within 0.5 eV of the gap.", "Doping only moves the Fermi level in the static crystal's bands, which is crude at 10²¹ per cm³. Phonon drag and polarons are left out, and whether the crystal can be so doped or so heated isn't calculated.", "The remaining notes are on the crystal's structure and ground state.", "r²SCAN puts Cu's and Ag's filled d levels too high, so such a compound's gap is typically 0.6 to 1.1 eV too narrow, and can close."], "values": {"net_doping_per_cm3": [1e+18, 1e+19, 1e+20, 1e+21], "seebeck_coefficient_microvolt_per_K": {"300 K": [539, 343, 164, 45], "600 K": [635, 438, 245, 85], "900 K": [688, 490, 294, 119]}, "seebeck_coefficient_with_scattering_by_density_of_states_microvolt_per_K": {"300 K": [469, 277, 119, 27], "600 K": [578, 381, 195, 53], "900 K": [634, 436, 243, 78]}, "seebeck_coefficient_by_axis_microvolt_per_K": {"a": {"300 K": [541, 346, 167, 46], "600 K": [639, 441, 248, 89], "900 K": [693, 495, 299, 125]}, "c": {"300 K": [536, 340, 161, 44], "600 K": [631, 433, 240, 79], "900 K": [681, 483, 288, 110]}}, "conductivity_over_relaxation_time_1e18_per_ohm_m_s": {"300 K": [0.028, 0.28, 2.8, 28], "600 K": [0.028, 0.28, 2.8, 27], "900 K": [0.028, 0.28, 2.8, 26]}, "conductivity_over_relaxation_time_by_axis_1e18_per_ohm_m_s": {"a": {"300 K": [0.024, 0.24, 2.4, 24], "600 K": [0.024, 0.24, 2.4, 24], "900 K": [0.024, 0.24, 2.4, 24]}, "c": {"300 K": [0.038, 0.38, 3.7, 34], "600 K": [0.036, 0.36, 3.6, 33], "900 K": [0.035, 0.35, 3.4, 31]}}, "fermi_level_below_the_valence_band_top_eV": {"300 K": [-0.09, -0.03, 0.05, 0.24], "600 K": [-0.24, -0.12, 0.01, 0.24], "900 K": [-0.42, -0.24, -0.05, 0.22]}, "conductivity_mass_in_electron_masses": {"300 K": [0.99, 0.99, 0.99, 1.0], "600 K": [1.0, 1.0, 1.0, 1.0], "900 K": [1.0, 1.0, 1.0, 1.1]}, "seebeck_mass_in_electron_masses": {"300 K": [1.4, 1.4, 1.5, 1.5], "600 K": [1.5, 1.5, 1.5, 1.5], "900 K": [1.5, 1.5, 1.5, 1.5]}, "highest_power_factor_over_relaxation_time_1e10_W_per_m_K2_s": {"300 K": 8.1, "600 K": 22, "900 K": 38}, "doping_at_that_power_factor_per_cm3": {"300 K": 2e+20, "600 K": 4e+20, "900 K": 7e+20}, "seebeck_coefficient_at_that_power_factor_microvolt_per_K": {"300 K": 121, "600 K": 136, "900 K": 145}, "gap_of_these_bands_eV": 3.18}, "structure": {"cell": {"a": 3.789, "c": 10.915}, "sites": [["Cu", "2b", "1/3", "2/3", 0], ["C", "2b", "1/3", "2/3", 0.2793], ["N", "2b", "1/3", "2/3", 0.1726], ["S", "2b", "1/3", "2/3", 0.4315]], "relaxed_in": "r²SCAN", "starting_structure": "a calculated one from the Materials Project"}, "ground_state": {"method": "r²SCAN", "program": "dft", "energy_above_hull_meV_per_atom": 286, "magnetic_order": "none"}, "notes_on_the_results": {"notes": ["The bands are r²SCAN's, corrected by a fit to HSE06's own levels at 48 k-points. Near the edges the fit misses a point that is left out of it by about 1 meV, on average.", "The bands have a gap of 3.18 eV, against a gap of 2.15 eV in r²SCAN with spin–orbit coupling.", "Within 0.3 eV of their top, the valence bands have maxima at Γ (one valley) and at Γ (one valley, 0.03 eV lower).", "The sums count the calculated bands' states within 1.2 eV of the band edges, with BoltzTraP2's limit on the Fermi function's argument (fd._FD_XMAX) set to 60. For the second set, our script finds the mean squared velocity at each energy in bins of 0.005 meV, on up to eight randomly shifted k-meshes.", "BoltzTraP2 interpolated the bands from 432 k-points that symmetry leaves distinct, and misses further points near the edges by about 1 meV. The crystal's lattice planes lie up to 10.9 Å apart, so each k-point near a band edge was put on a line of 16 across the zone, at right angles to those planes. As a check, the sums were repeated with lines of half as many, and with a Fourier series that is smoother from one line to the next, each time with other random shifts. That changes the given tables of Seebeck coefficients and conductivities by 4% or less, with a coefficient's size taken as at least 86 μV/K and at most 500."]}, "run_times": {"this_property": ["r²SCAN+SOC single point with band energies, 2 runs (8 atoms, 108 k-points): 10 s (bands at 42 k-points) and 23 s (bands at 118 k-points) on 16 vCPUs (AMD EPYC).", "r²SCAN+SOC single point with band energies, 3 runs (8 atoms, 108 k-points): from 12 s (bands at 5 k-points) to 18 s (bands at 21 k-points) on 4 vCPUs (AMD EPYC), summing to 44 s.", "Gaussian-process model of a hybrid's correction to the bands, 3 runs: 1 to 2 s each on 4 vCPUs (AMD EPYC), summing to 4 s.", "HSE06+SOC single point with band energies, 2 runs (8 atoms, 50 k-points, light settings): 89 s (bands at 17 k-points) and 1.9 min (bands at 21 k-points) on 16 vCPUs (AMD EPYC).", "r²SCAN+SOC single point with band energies, 2 runs (8 atoms, 108 k-points, bands at 146 k-points): 50 to 58 s each on 16 vCPUs (Intel Xeon).", "BoltzTraP2, band interpolation and Boltzmann transport, 3 runs (8 atoms, 16 bands): from 44 s (300 irreducible k-points) to 47 s (432 irreducible k-points) on 4 vCPUs (Intel Xeon), summing to 2.3 min.", "BoltzTraP2, band interpolation and search for valleys (8 atoms, 16 bands, 146 irreducible k-points): 6 s on 4 vCPUs (Intel Xeon).", "Together these used 1.7 vCPU-hours."]}}